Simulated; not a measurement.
{"formula": "CsRb2KI4", "space_group": "P2/m", "property": "band gap", "method": {"name": "HSE06, without phonons or spin–orbit coupling, but for the values that name the coupling", "program": "dft"}, "notes": ["The change that spin–orbit coupling makes to the gap is from HSE06 made self-consistent with it."], "structure": {"cell": {"a": 8.972, "b": 5.179, "c": 9.011, "beta": 109.37}, "sites": [["Cs", "1a", 0, 0, 0], ["Rb", "1e", 0.5, 0.5, 0], ["Rb", "1g", 0.5, 0, 0.5], ["K", "1f", 0, 0.5, 0.5], ["I", "2m", 0.2472, 0, 0.7375], ["I", "2n", 0.256, 0.5, 0.2644]], "relaxed_in": "r²SCAN+rVV10", "starting_structure": "a calculated one from the Alexandria database"}, "values": {"band_gap_eV": 4.89, "gap_type": "direct", "valence_top_at": "Γ", "conduction_bottom_at": "Γ", "least_direct_gap_eV": 4.89, "band_gap_with_spin_orbit_eV": 4.55, "least_direct_gap_with_spin_orbit_eV": 4.55}, "ground_state": {"method": "r²SCAN+rVV10", "program": "dft", "energy_above_hull_meV_per_atom": 21, "band_gap_eV": 4.39, "band_gap_with_spin_orbit_eV": 4.08, "magnetic_order": "none"}, "notes_on_the_results": {"on_the_method": {"known_error": "In our tests on ten ionic halides to which it gave 4 to 6 eV, HSE06 was 1.1 to 2.6 eV narrower than the measured band gap."}}, "run_times": {"this_property": ["HSE06 single point with band energies (8 atoms, 18 k-points, bands at 6 k-points): 23 s on 16 vCPUs (Intel Xeon).", "HSE06 single point (8 atoms, 12 k-points): 14 s on 16 vCPUs (Intel Xeon).", "HSE06+SOC single point (8 atoms, 12 k-points): 33 s on 16 vCPUs (Intel Xeon).", "Together these used 19 vCPU-minutes."]}}